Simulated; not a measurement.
{"formula": "Sc8SiTe4Se3", "space_group": "R-3m", "property": "electric field gradients and quadrupole couplings", "method": {"name": "r²SCAN", "program": "dft", "known_error": "In our tests on 74 crystals, 83 quadrupole couplings of various elements lay typically 10% from the measured ones, and within 25% four times in five, though small ones can be far off."}, "notes": ["The gradients are for atoms at rest. Vzz is the tensor's principal value of largest size. A coupling is the size of eQVzz/h, for the isotope's tabulated quadrupole moment Q (Stone, IAEA, INDC(NDS)-0833, 2021). A site's number counts its element's sites in the structure's order.", "Spin–orbit coupling is left out, which can move the gradients at and beside Te. In our tests it moved some heavy elements' by next to nothing, and Bi's in Bi₂Se₃ by over half."], "caution": "Some of these results are doubtful; see the notes after them.", "structure": {"cell": {"a": 7.976, "c": 19.952}, "sites": [["Sc", "6c", 0, 0, 0.2614], ["Sc", "18h", 0.1603, 0.8397, 0.071], ["Si", "3a", 0, 0, 0], ["Te", "3b", 0, 0, 0.5], ["Te", "9d", 0.5, 0, 0.5], ["Se", "9e", 0.5, 0, 0]], "relaxed_in": "r²SCAN", "starting_structure": "a calculated one from the Alexandria database"}, "values": {"sites": {"Sc1": {"Vzz_1e21_V_per_m2": 0.11, "asymmetry": 0.0, "Vzz_axis": "along c", "isotope": "45Sc", "quadrupole_coupling_size_MHz": 0.582, "highest_NQR_line_MHz": 0.125}, "Sc2": {"Vzz_1e21_V_per_m2": -1.98, "asymmetry": 0.02, "Vzz_axis": "towards a neighbouring Si", "isotope": "45Sc", "quadrupole_coupling_size_MHz": 10.5, "highest_NQR_line_MHz": 2.26}, "Si": {"Vzz_1e21_V_per_m2": 0.24, "asymmetry": 0.0}, "Te1": {"Vzz_1e21_V_per_m2": 5.19, "asymmetry": 0.0}, "Te2": {"Vzz_1e21_V_per_m2": 5.11, "asymmetry": 0.46}, "Se": {"Vzz_1e21_V_per_m2": -1.79, "asymmetry": 0.74}}}, "ground_state": {"method": "r²SCAN", "program": "dft", "energy_above_hull_meV_per_atom": 21, "magnetic_order": "none"}, "notes_on_the_results": {"notes": ["At Sc1, a coarser mesh of k-points changes the gradient by 23%.", "At Si, Te1, Te2 and Se, a coarser mesh of k-points may change the gradient by up to a quarter, or by 0.04 × 10²¹ V/m² where it is small."]}, "run_times": {"this_property": ["r²SCAN single point with electric field gradients, 2 runs (16 atoms): 14 s (320 k-points) and 16 s (8×8×8 k-mesh) on 16 vCPUs (AMD EPYC)."]}}